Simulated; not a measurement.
{"material": "amorphous Hf₈₇Sc₈Si₅ oxide", "family": "amorphous high-κ oxides", "design": {"base": "Hf", "second": "Si", "second_percent": 5, "third": "Sc", "third_percent": 8, "fourth": null, "fourth_percent": 0, "nitrogen": 0}, "nominal_atomic_percent": {"Hf": 29.39, "O": 66.22, "Sc": 2.7, "Si": 1.69}, "method": "One cell of this glass, which learned potentials quenched from the melt and DFT then relaxed. One cell's values scatter about the glass's. Springs kept the hot anions from pairing. So fast a quench leaves more disorder than a real glass has, and the composition may really crystallise or unmix. VASP then calculated the cells in r²SCAN+rVV10 at one k-point, without spin. A cell counts as relaxed if no force is over 0.15 eV/Å. A learned potential proposes how the ions follow a strain or a field, and directions in which it slides are pinned. That can leave one cell's modulus a fifth too high. The moduli are Voigt's averages, an upper bound. Neighbours are counted within 1.32 times the cation's usual distance to its three nearest anions, and their means are over the cations. The mean bond length averages each kind of bond's median. The formation energy is from the elements' crystals and molecules, whose runs had their own cutoff and k-meshes, with no correction. The electrons' responses are plain r²SCAN's. The spectrum is of independent electrons on a finer mesh, with the empty bands raised by HSE06's shift. Tauc's line is fitted where α is 30,000 to 200,000 per cm, and no gap is given where it ends well below the cells' lowest transitions. The index is at 633 nm, from ε∞ in a finite field, with that spectrum's dispersion.", "check_against_measurements": {"summary": "Against measurements on dense films and bulk glasses of oxides and oxynitrides, this method's mean error, and its root-mean-square error in a change, were: density 1% low and 5% (45 cases); Young's modulus 18% low and 21% (29 cases); index 1% high and 3% (34 cases); dielectric constant κ 3% low and 37% (76 cases); Tauc gap 13% low and 23% (31 cases, and 1 with no value). Over amorphous materials of all sorts, they were 1% high and 2% for 50 bond lengths, and 1% high and 13% for 53 coordination numbers. No formation energy or thermal conductivity was compared.", "properties": {"density": {"bar": "met", "least_change_taken_as_resolved": "12%"}, "Young's modulus": {"bar": "missed, with an error in a change of 21% (23% among films), against a bar of 11% and 64% for predicting no change", "least_change_taken_as_resolved": "26%"}, "refractive index": {"bar": "missed, with an error in a change of 4.1% among films, against a bar of 3.5% and 19% for predicting no change", "least_change_taken_as_resolved": "7%"}, "dielectric constant κ": {"bar": "missed, with an error in a change of 37% (45% among films), against a bar of 15% and 90% for predicting no change", "least_change_taken_as_resolved": "57%"}, "Tauc gap": {"bar": "missed, with an error in a change of 23%, against a bar of 9% and 39% for predicting no change", "least_change_taken_as_resolved": "26%"}, "mean bond length": {"bar": "missed, with an error in a change of 2.7% among films, against a bar of 2% and 22% for predicting no change", "least_change_taken_as_resolved": "4%"}, "mean coordination number": {"bar": "missed, with an error in a change of 13% (15% among films), against a bar of 10% and 69% for predicting no change", "least_change_taken_as_resolved": "17%"}}}, "atoms_in_the_cell": {"Hf": 29, "O": 65, "Sc": 2, "Si": 2}, "density_g_per_cm3": 8.651, "youngs_modulus_gpa": 156.253, "mean_coordination": 6.242, "mean_bond_length_angstrom": 2.084, "formation_energy_ev_per_atom": -3.664, "static_dielectric_constant": 17.759, "refractive_index": 2.051, "tauc_gap_ev": 5.439, "bulk_modulus_gpa": 135.772, "shear_modulus_gpa": 59.721, "electronic_dielectric_constant": 4.087, "hse06_gap_between_levels_at_gamma_ev": 5.262, "failures": [], "structure_from_the_learned_potential": {"cubic_cell_side_angstrom": 10.724, "positions_angstrom": {"Hf": [[6.469, 8.618, 4.363], [0.934, 5.24, 0.487], [2.37, 8.079, 0.381], [7.24, 10.34, 1.763], [8.078, 0.399, 6.814], [2.91, 4.734, 6.759], [5.844, 5.696, 5.397], [0.222, 7.639, 8.2], [4.699, 5.288, 10.192], [0.244, 9.214, 5.204], [9.013, 3.523, 5.674], [4.887, 10.473, 6.523], [9.308, 2.686, 1.044], [3.686, 5.989, 2.497], [3.071, 7.806, 6.077], [7.379, 3.2, 8.553], [0.083, 2.344, 8.807], [5.983, 7.75, 8.108], [3.109, 2.574, 9.412], [6.092, 2.676, 5.421], [1.486, 1.549, 6.019], [5.999, 0.259, 9.678], [4.125, 10.028, 1.556], [0.105, 6.079, 5.305], [2.517, 10.176, 8.586], [5.943, 2.879, 1.301], [9.734, 8.193, 2.079], [8.251, 5.456, 2.928], [8.445, 5.849, 10.134]], "O": [[3.818, 7.895, 1.874], [6.666, 4.808, 9.657], [8.99, 2.355, 7.566], [5.421, 0.847, 1.04], [4.154, 6.326, 4.384], [1.635, 4.766, 5.125], [1.731, 1.102, 9.571], [0.644, 7.302, 1.153], [7.897, 1.813, 5.258], [4.412, 6.383, 6.917], [1.257, 3.591, 10.087], [9.776, 4.573, 4.072], [1.831, 8.291, 9.245], [6.753, 6.638, 3.708], [7.195, 4.251, 4.408], [5.002, 7.112, 9.669], [3.049, 0.539, 6.883], [7.67, 4.022, 1.526], [9.058, 9.766, 0.712], [9.681, 6.926, 3.634], [0.122, 2.043, 2.236], [3.846, 4.33, 8.609], [7.819, 1.548, 1.816], [10.626, 9.561, 3.182], [3.701, 9.638, 10.329], [10.093, 7.656, 6.394], [5.092, 2.764, 3.184], [1.704, 6.374, 7.158], [7.772, 7.173, 8.882], [3.995, 8.932, 7.634], [6.259, 9.766, 7.979], [1.522, 7.599, 4.721], [1.986, 4.875, 2.321], [1.515, 9.053, 6.924], [9.955, 1.201, 10.331], [2.849, 6.029, 0.216], [1.998, 9.757, 1.459], [10.205, 9.322, 9.109], [8.025, 9.031, 3.073], [6.244, 1.647, 7.28], [0.368, 0.883, 7.495], [1.875, 3.077, 7.53], [5.156, 5.098, 1.522], [4.695, 1.193, 4.984], [6.625, 7.406, 6.154], [9.418, 10.168, 5.896], [10.675, 2.499, 5.15], [4.25, 0.957, 8.966], [8.409, 6.722, 1.212], [3.283, 0.806, 2.635], [10.431, 6.183, 9.635], [4.463, 9.004, 5.147], [6.424, 9.485, 0.186], [6.98, 4.16, 6.8], [10.115, 4.533, 1.517], [5.629, 9.745, 2.89], [1.476, 0.03, 4.704], [4.228, 3.192, 0.203], [4.556, 4.006, 5.734], [6.75, 10.195, 5.557], [9.085, 3.681, 9.784], [8.108, 0.156, 9.022], [6.651, 2.166, 10.091], [2.503, 2.502, 4.274], [9.865, 4.973, 6.702]], "Sc": [[0.849, 3.593, 3.518], [1.16, 0.326, 2.716]], "Si": [[9.365, 10.389, 9.945], [3.86, 1.83, 3.73]]}}, "structure_relaxed_by_dft": {"cubic_cell_side_angstrom": 10.689, "positions_angstrom": {"Hf": [[6.605, 8.674, 4.497], [0.887, 5.281, 0.491], [2.616, 7.995, 0.248], [7.279, 10.341, 1.855], [8.345, 0.531, 6.733], [2.909, 4.7, 6.72], [5.872, 5.71, 5.427], [0.205, 7.585, 8.1], [4.623, 5.202, 10.201], [0.257, 9.145, 5.032], [8.963, 3.632, 5.655], [4.911, 10.488, 6.638], [9.283, 2.682, 1.024], [3.638, 5.942, 2.551], [3.106, 7.789, 6.017], [7.254, 3.152, 8.513], [0.011, 2.42, 8.743], [5.831, 7.664, 8.167], [3.033, 2.538, 9.364], [6.091, 2.677, 5.374], [1.388, 1.494, 5.982], [5.879, 0.204, 9.748], [4.248, 9.913, 1.624], [0.173, 6.073, 5.219], [2.475, 10.102, 8.514], [5.914, 2.879, 1.315], [9.767, 8.157, 1.943], [8.235, 5.488, 2.91], [8.371, 5.757, 10.156]], "O": [[3.935, 7.803, 1.892], [6.546, 4.752, 9.634], [8.931, 2.51, 7.526], [5.421, 0.862, 1.122], [4.129, 6.292, 4.437], [1.668, 4.72, 5.097], [1.634, 1.077, 9.401], [0.743, 7.323, 1.049], [7.926, 1.863, 5.216], [4.413, 6.35, 6.945], [1.204, 3.59, 10.046], [9.763, 4.61, 4.04], [1.783, 8.263, 9.198], [6.786, 6.679, 3.782], [7.183, 4.264, 4.369], [4.696, 7.1, 9.724], [2.957, 0.493, 6.812], [7.632, 4.076, 1.471], [8.988, 9.735, 0.645], [9.739, 6.945, 3.544], [0.178, 2.041, 2.164], [3.784, 4.282, 8.591], [7.818, 1.605, 1.868], [10.685, 9.523, 3.005], [3.813, 9.67, 10.263], [10.066, 7.642, 6.279], [5.097, 2.717, 3.233], [1.724, 6.371, 7.095], [7.595, 7.081, 8.968], [3.911, 8.877, 7.606], [6.071, 9.624, 8.187], [1.592, 7.558, 4.622], [1.905, 4.883, 2.36], [1.464, 9.028, 6.84], [9.887, 1.205, 10.245], [2.828, 5.914, 0.291], [2.161, 9.641, 1.397], [10.126, 9.287, 8.983], [8.099, 9.025, 3.104], [6.291, 1.662, 7.26], [0.045, 0.91, 7.364], [1.815, 3.029, 7.473], [5.097, 5.009, 1.57], [4.725, 1.158, 5.041], [6.626, 7.392, 6.242], [9.367, 10.111, 5.582], [10.604, 2.544, 5.121], [4.223, 0.97, 8.824], [8.366, 6.737, 1.211], [3.339, 0.721, 2.691], [10.326, 6.164, 9.591], [4.563, 8.985, 5.211], [6.297, 9.426, 0.397], [6.962, 4.211, 6.764], [10.032, 4.552, 1.492], [5.712, 9.808, 3.055], [1.435, 0.044, 4.604], [4.166, 3.125, 0.203], [4.562, 3.986, 5.744], [6.816, 10.183, 5.801], [9.006, 3.65, 9.752], [8.03, 0.163, 8.923], [6.602, 2.125, 10.097], [2.509, 2.45, 4.311], [9.909, 5.021, 6.681]], "Sc": [[0.849, 3.536, 3.511], [1.25, 0.293, 2.574]], "Si": [[9.296, 10.361, 9.837], [3.871, 1.765, 3.786]]}}, "run_times": ["melt and quench on the learned potential PET-MAD-S 1.6 (with VASP's single points, to correct its pressure), 6 runs (98 to 101 atoms): 7,156 to 13,782 s each on 4 vCPUs (AMD EPYC).", "r²SCAN+rVV10 relaxation in VASP, 6 runs (98 to 101 atoms): 455 to 1,353 s each on 16 vCPUs (AMD EPYC).", "r²SCAN response to a field in VASP, 4 runs (98 to 101 atoms): 1,001 to 2,722 s each on 16 vCPUs (AMD EPYC, Intel Xeon).", "r²SCAN+rVV10 force constants in VASP, 4 runs (98 to 101 atoms): 554 to 1,169 s each on 16 vCPUs (AMD EPYC, Intel Xeon).", "r²SCAN+rVV10 elastic constants in VASP, 6 runs (98 to 101 atoms): 1,002 to 1,592 s each on 16 vCPUs (AMD EPYC, Intel Xeon).", "HSE06 levels in VASP, 4 runs (98 to 101 atoms): 250 to 500 s each on 16 vCPUs (AMD EPYC).", "r²SCAN optical spectrum in VASP, 4 runs (98 to 101 atoms): 351 to 869 s each on 16 vCPUs (AMD EPYC)."]}